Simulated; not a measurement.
{"formula": "NaPbB5O9", "space_group": "P2_1/c", "property": "point defect", "of": {"defect": "Na vacancy"}, "method": {"name": "r²SCAN supercell at one k-point, searched from several starting structures in PBEsol, corrected for its size, and set against HSE06's band edges", "program": "VASP 6.6.1, with our DFT code for the band edges and the permittivity, and pydefect 0.10.1 for the correction", "known_error": "This sort of defect wasn't checked systematically, but donors' levels deeper than 0.1 eV were 0.4 eV from measured ones on average, and anion vacancies' 0.6 eV, and localised holes were up to 0.8 eV too deep; formation energies were 0.5 eV off for Schottky and Frenkel pairs, nearly all in halides, and a like calculation of neutral oxygen vacancies was 0.8 eV off."}, "notes": ["Charges from +1 to −1 were calculated, in a supercell of 128 atoms whose images lie 9.4 Å apart. There, at one mean-value k-point, away from Γ, VASP relaxed seven defect structures with PBEsol, and then, with r²SCAN, the best at each charge that the defect held. A relaxation stops, often at its first step in the second functional, once it is predicted to gain under 4 meV more in the first or 8 meV in the second, and that gain is counted. One that runs out of steps may have up to 50 meV left. The size correction (after Kumagai and Oba) uses a static permittivity of 6.2 to 10.6 by axis.", "In such a compound of Pb, HSE06's gap may be too wide as well as too narrow, and the levels' depths err with it. The edges' error also passes into the formation energies of charged states, and of those with a shallow or localised carrier.", "The remaining notes are on the crystal's structure and ground state.", "The gap in r²SCAN is typically 20 to 30% too narrow, by our tests.", "With spin–orbit coupling a gap in r²SCAN is usually too narrow, so it needn't be nearer the real one than the gap without."], "caution": "Some of these results are doubtful; see the notes after them.", "values": {"host_band_gap_eV": 5.95, "stable_charges": [0, -1], "further_charges_may_be_stable": true, "transition_levels": [{"charges": "0/-1", "above_valence_band_eV": 1.61, "below_conduction_band_eV": 4.33, "kind": "hole localised at the defect"}], "formation_energy_with_fermi_level_at_valence_band_top_eV": {"0": 1.58, "-1": 3.2}, "formation_energy_with_fermi_level_in_mid_gap_eV": 0.23, "growth_for_these_energies": {"favours_the_defect": "most", "chemical_potentials_from_elements_at_0_K_eV": {"Na": -3.0}, "in_equilibrium_with": ["O₂ gas at 1000 K and 1 bar", "solid PbB₄O₇ from the Materials Project", "solid Na₂B₈O₁₃ from the Materials Project"]}, "opposite_growth": {"chemical_potentials_from_elements_at_0_K_eV": {"Na": -1.77}, "in_equilibrium_with": ["elemental Pb", "solid Pb₂B₂O₅ from the Materials Project", "solid Na₂B₄O₇ from the Materials Project"], "adds_to_formation_energy_eV": 1.23}, "unpaired_electrons": {"0": 1, "-1": 0}, "capture_of_a_carrier": {"charge_before": 0, "captures": "electron", "zero_phonon_line_eV": 4.33, "relaxation_energy_eV": 1.43, "mean_phonon_energy_meV": 110, "huang_rhys_factor": null, "classical_barrier_to_nonradiative_capture_eV": 1.48, "emission_peak_if_radiative_eV": 2.9, "emission_width_at_300_K_eV": 0.94}}, "structure": {"cell": {"a": 6.525, "b": 13.067, "c": 8.594, "beta": 104.74}, "sites": [["Na", "4e", 0.0351, 0.0886, 0.3704], ["Pb", "4e", 0.4107, 0.7112, 0.4442], ["B", "4e", 0.0449, 0.1516, 0.8535], ["B", "4e", 0.0806, 0.2455, 0.1178], ["B", "4e", 0.2934, 0.5516, 0.7538], ["B", "4e", 0.3349, 0.1129, 0.7257], ["B", "4e", 0.4105, 0.562, 0.1314], ["O", "4e", 0.0044, 0.6733, 0.4933], ["O", "4e", 0.0107, 0.7436, 0.7556], ["O", "4e", 0.0828, 0.5636, 0.7211], ["O", "4e", 0.2463, 0.1934, 0.6024], ["O", "4e", 0.267, 0.1287, 0.8706], ["O", "4e", 0.2722, 0.0139, 0.6492], ["O", "4e", 0.3334, 0.6526, 0.0731], ["O", "4e", 0.3715, 0.0426, 0.3181], ["O", "4e", 0.4309, 0.6264, 0.7312]], "relaxed_in": "r²SCAN", "starting_structure": "a measured one from the Crystallography Open Database"}, "ground_state": {"method": "r²SCAN", "program": "our DFT code", "energy_above_hull_meV_per_atom": 0, "magnetic_order": "none"}, "notes_on_the_results": {"notes": ["Aligned by the mean electrostatic potential, HSE06's valence-band top lies 0.61 eV below r²SCAN's, and its conduction-band bottom 0.26 eV above r²SCAN's, whose gap is 5.08 eV with the supercell's settings. These values leave out spin–orbit coupling, which narrows the ground state's gap by 0.43 eV. Unless it is said below, a deep level stays put while those edges move, so its depth changes by that edge's shift.", "At the level (0/−1) the hole is localised on a single O (one with 2 B and 1 Pb neighbours). Its energy is taken from the orbital that it empties, in the distorted cell with that orbital filled, since r²SCAN would spread it out, and moves with the valence-band top from r²SCAN to HSE06. It isn't known whether the defect can turn positive, since no starting structure put a second hole into the first one's distortion.", "At a charge of −1, its 7 nearest O (at first 2.38 to 2.70 Å away) move about 0.1 Å outwards, and its nearest B (at first 2.84 Å away) moves about 0.05 Å inwards. At a charge of 0 the defect has the localised hole. 79% of its orbital is on one O, with 6% on another O nearby. The first O's 2 bonds to B, of 1.44 Å, lengthen by 0.09 Å, and its bond to Pb, of 2.62 Å, lengthens by 0.36 Å.", "At a charge of 0 the defect can capture an electron from the conduction-band bottom, which frees 4.33 eV. The atoms then move, by 4.8 amu^½ Å in mass-weighted distance, and give 1.43 eV to phonons, so the emission peaks at 2.90 eV. Of that relaxation, 0.40 eV is the correction for the cell's size, mostly for the ions' polarisation beyond it. The motion and its forces are only those within the cell. By the forces that set off that motion, the phonons' mean energy is 110 meV, and so the Huang–Rhys factor is 13. That makes the band 0.93 eV wide at half its height in the cold, and 0.94 eV at 300 K. The two states' parabolas cross 1.5 eV up, which is the classical barrier to capture without light. Any error in HSE06's gap passes into these energies. Stiff modes rule the phonons' mean energy, and far softer ones the atoms' motion, so that Huang–Rhys factor can't be trusted. The electron is taken from its band's edge, though by this method it first traps itself in this crystal, by 0.92 eV, which would lower the zero-phonon line by as much. In our tests in GaN, this method's emission peaks were 0.15 to 0.9 eV too low.", "These further numbers aren't settled. A state at a charge of +1 isn't counted, since this method can't put a further, loosely held hole on the same footing as the trapped first one. If it is counted, then by r²SCAN's own states, at +1, 0 and −1, without the trapped one, (+1/−1) lies 0.77 eV above the valence-band top.", "With the Fermi level at the valence-band top, Pb on Na's site and a distant vacancy of Pb together cost 1.2 eV less, so there this vacancy may turn into such a pair. By this method a hole also traps itself in the perfect crystal, by 1.08 eV, so no more than the rest of its depth binds it to the defect.", "O₂ is taken as no richer than at 1000 K and 1 bar, and all else is at 0 K. With the Fermi level less than 2.75 eV below the conduction-band bottom its energy is below zero, so it would form until it had pushed the Fermi level back.", "The remaining notes are on the crystal's structure and ground state.", "The ground state's band edges weren't searched for again with spin–orbit coupling, so its gap with that may be too wide."]}, "run_times": {"this_property": ["Our DFT code, r²SCAN single point (64 atoms, 20 k-points): 11 s on 16 vCPUs (AMD EPYC).", "Our DFT code, HSE06 single point with band energies (64 atoms, 8 k-points, bands at 1 k-point): 4.0 min on 32 vCPUs (AMD EPYC).", "Our DFT code, r²SCAN single point with band energies (64 atoms, 45 k-points, bands at 4 k-points): 17 s on 16 vCPUs (AMD EPYC).", "Our DFT code, r²SCAN DFPT Γ-point phonons, permittivity and Born charges with their ground state (64 atoms, 20 k-points, further k-points of its own for the field's response): 5.8 min on 16 vCPUs (AMD EPYC).", "pydefect, finite-size charge corrections, 15 runs: 3 to 5 s each on 4 vCPUs (AMD EPYC), summing to 53 s.", "Its runs, timed or not, include those on the perfect crystal, and any on an element, but not those behind its hull of competing phases."]}}